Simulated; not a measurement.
{"formula": "La5Sn3C", "space_group": "P6_3/mcm", "property": "magnetic moments under pressure", "method": {"name": "r²SCAN, from cells of slightly less and more volume with the shape and atoms relaxed, at 0 K", "program": "dft", "known_error": "In our tests of r²SCAN on three strongly magnetic metals, the net moment's fall with pressure was within 12% of the measured one in two of them, but three times too small in YFe₂, and in 29 crystals whose d ln m/d ln V was 1 or more, another meta-GGA found no magnetic order in half, and typically differed by a factor of two in the rest."}, "notes": ["The values leave out spin–orbit coupling."], "caution": "Some of these results are doubtful; see the notes after them.", "values": {"log_moment_slope_with_log_volume": null, "hydrostatic_bulk_modulus_GPa": 56.1}, "structure": {"cell": {"a": 9.503, "c": 7.036}, "sites": [["La", "4d", "1/3", "2/3", 0], ["La", "6g", 0.2126, 0, 0.25], ["Sn", "6g", 0.5858, 0, 0.25], ["C", "2b", 0, 0, 0]], "relaxed_in": "r²SCAN", "starting_structure": "a calculated one from the Materials Project"}, "ground_state": {"method": "r²SCAN", "program": "dft", "energy_above_hull_meV_per_atom": 47, "magnetic_order": "ferromagnetic"}, "notes_on_the_results": {"notes": ["With 2% less and more volume (steps of 0.02 in ln V), and the shape and atoms relaxed, in the same magnetic order, the pressure changes by +1.16 and −1.08 GPa, which is a bulk modulus of 56.1 GPa. Each 1% of volume changes a by 0.26% and c by 0.48%.", "The integral of the spin density's size, which is 0.11 μB per atom, changes by −1.91% when squeezed and by +0.88% when stretched. Those make no single slope, as where the spin state changes. The squeezed side alone gives a d ln m/d ln V of 0.96 and the stretched side 0.44, and neither counts as a result.", "Its elastic constants didn't settle whether the structure is mechanically stable, and these results are for it with its symmetry kept.", "The remaining notes are on the crystal's structure and ground state.", "DFT often gives a metal weak moments that the real one lacks, so this one's may not be real."]}, "run_times": {"this_property": ["r²SCAN relaxation in a fixed cell, 7 runs (18 atoms, 189 k-points, spin-polarised): from 49 s (2 steps) to 2.5 min (3 steps) on 16 vCPUs, summing to 8.7 min."]}}